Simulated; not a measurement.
{"formula": "Y2IrZn", "space_group": "P2_1/m", "property": "electric field gradients and quadrupole couplings", "method": {"name": "r²SCAN", "program": "dft", "known_error": "These runs use's own PAW data, which differ from the ground state's."}, "notes": ["The gradients are for atoms at rest. Vzz is the tensor's principal value of largest size. A coupling is the size of eQVzz/h, for the isotope's tabulated quadrupole moment Q (Stone, IAEA, INDC(NDS)-0833, 2021). A site's number counts its element's sites in the structure's order.", "Spin–orbit coupling is left out, which can move the gradients at and beside Ir. In our tests it moved some heavy elements' by next to nothing, and Bi's in Bi₂Se₃ by over half."], "caution": "Some of these results are doubtful; see the notes after them.", "values": {"sites": {"Y1": {"Vzz_1e21_V_per_m2": 1.64, "asymmetry": 0.95}, "Y2": {"Vzz_1e21_V_per_m2": 2.51, "asymmetry": 0.62}, "Ir": {"Vzz_1e21_V_per_m2": 16.2, "asymmetry": 0.63, "Vzz_axis": "at 82° to its shortest bond (to Zn)", "isotope": "191Ir", "quadrupole_coupling_size_MHz": 320, "highest_NQR_line_MHz": 170}, "Zn": {"Vzz_1e21_V_per_m2": 6.31, "asymmetry": 0.49, "isotope": "67Zn", "quadrupole_coupling_size_MHz": 18.6, "highest_NQR_line_MHz": 5.35}}}, "structure": {"cell": {"a": 5.668, "b": 4.338, "c": 7.774, "beta": 111.33}, "sites": [["Y", "2e", 0.2112, 0.25, 0.4387], ["Y", "2e", 0.23, 0.25, 0.9202], ["Ir", "2e", 0.6401, 0.25, 0.2828], ["Zn", "2e", 0.6538, 0.25, 0.7858]], "relaxed_in": "r²SCAN", "starting_structure": "a calculated one from the Alexandria database"}, "ground_state": {"method": "r²SCAN", "program": "dft", "energy_above_hull_meV_per_atom": 9, "magnetic_order": "none"}, "notes_on_the_results": {"notes": ["By Löwdin's projections in the DFT code, Ir's d orbitals hold 8.27 electrons, and dxy + dx²−y² − (dxz + dyz)/2 − dz² is −0.01, with z along the axis of Vzz. These counts move charge from anions to cations, so they compare only between sites with like neighbours, and to about 0.03 electron. A positive imbalance makes Vzz more positive, but uneven p orbitals, which aren't counted, often outweigh it.", "The gradient at Ir is less sure than the known error says.", "At Y1, Y2 and Zn, a coarser mesh of k-points may change the gradient by up to a quarter, or by 0.04 × 10²¹ V/m² where it is small.", "Where the asymmetry is near 1, Vzz's sign and axis say little.", "The remaining notes are on the crystal's structure and ground state.", "Learned potentials relaxed some other structures of this formula and put them higher, and DFT didn't calculate them, so one may still be lower."]}, "run_times": {"this_property": ["r²SCAN single point with electric field gradients (8 atoms, 2,288 k-points): 90 s on 16 vCPUs (Intel Xeon).", "r²SCAN single point with electric field gradients on a coarser k-mesh as a check (8 atoms, 1,056 k-points): 71 s on 4 vCPUs (Intel Xeon).", "r²SCAN single point (8 atoms, 528 k-points): 15 s on 16 vCPUs (AMD EPYC).", "Together these used 33 vCPU-minutes."]}}